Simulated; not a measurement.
{"material": "amorphous Hf₀.₇Y₀.₃O₁.₁₃N₀.₄₈ on monolayer WSe₂", "family": "amorphous insulators on monolayer channels", "design": {"channel": "WSe2", "host": "Hf", "guest": "Y", "share": 0.3, "nitrogen": 0.3}, "what": "one periodic stack of amorphous Hf₀.₇Y₀.₃O₁.₁₃N₀.₄₈ and monolayer WSe₂, with two interfaces", "formula": "Hf33W12Y14H8N24O55Se24", "method": "A stack is periodic, with one perfect trigonal prismatic sheet of 12 formula units between the two faces of a film of the insulator. The film was melted and quenched alone by the learned potential PET-MAD, with every mass set to 25 u, and four hydrogens on each face, which extra anions balance (two H₂O in an oxide). Restraints kept it within 21 Å, the anions apart, and each hydrogen on an anion near its face. That potential, with D3's dispersion, laid the sheet on the film and set the stack's height. Then r²SCAN+rVV10 relaxed its atoms for up to about eight steps at Γ, and r²SCAN at one other k-point lined up the sheet and the film's middle by the potentials at their atoms. The insulator's edges are medians over 6 cells of the glass alone, which PET-MAD quenched and r²SCAN relaxed. They are from PBE0 with 1/ε∞ of exact exchange, in one snapshot of PET-MAD's zero-point and 300 K vibrations. The sheet is cut from the 2H crystal, as r²SCAN+rVV10 relaxes that. Its edges are the free sheet's in HSE06, each moved as spin–orbit coupling moves r²SCAN's. The code is our DFT code, but for the crystal, the spin–orbit shifts and the glass's ε∞, which are VASP's.", "check_against_measurements": {"summary": "This method failed its check, against 20 barriers for holes by photoemission on MoS₂ and WS₂ of one or more layers. A change of insulator was 1.31 eV off (root mean square), where 0.5 was allowed and predicting no change gives 1.28. The values were 1.0 eV off, and the worst, one each of TiO₂ and ZnO, 2.5 eV. Three changes of channel on silica were 0.95 eV off, against 0.57. Six conduction edges by internal photoemission were from 0.4 eV too low to 1.4 eV too high. These figures are from before hydrogen was tethered to the anions in the melt. The channel's gap, which the barrier for electrons subtracts, is unchecked, as are the density, the permittivity and the bonds.", "properties": {}}, "caveats": ["The barriers rest on the dipoles of the film's faces, which the potential and the assumed amount of hydrogen set, and the standard errors leave that out. The potential feels no long-range field, and nothing keeps a film unpolarised. So a stack's barriers are for the film's middle, between faces whose own can differ by 2 eV. An insulator that is grown on a sheet may meet it quite differently, and its screening of the sheet's gap isn't included.", "A stack has a gap if r²SCAN gives it over 0.3 eV at its one k-point. The others are averaged in, and the mean is unsound if they are the majority.", "By our own rule, a cell is partly crystallised if its cations' strongest Bragg peak is over half a perfect crystal's. Glassy ones have 0.15 to 0.4 of it, and some lie between.", "The hybrid's gaps of these glasses can miss those of real films by about 2 eV either way. Silica's is 9.9 eV against a measured 8.9 (Afanas'ev and Stesmans, 2000).", "The quick quench leaves defects in some films, such as molecules of water, or silicon with under four anions."], "this_stack": {"electron_barrier_ev": 1.767, "hole_barrier_ev": 0.696, "r2scan_gap_at_one_k_point_ev": 1.657}, "mean_of_all_stacks": {"electron_barrier_ev": 1.476, "hole_barrier_ev": 0.987, "percent_with_a_gap": 100.0}, "partly_crystallised": false, "strongest_bragg_peak_of_the_cations": 0.236, "closest_pair_across_without_hydrogen": {"atoms": "Se–N", "angstrom": 2.97}, "hydrogens_on_no_anion": 0, "oxygens_with_two_or_more_hydrogens": 0, "quench_ps": 14.1, "structure_from_learned_potential": {"lattice_angstrom": [[11.424, 0.0, 0.0], [-5.712, 9.894, 0.0], [0.0, 0.0, 25.109]], "sites_fractional": [["W", 0.1572, 0.6681, 0.0618], ["Se", 0.8229, 0.335, 0.9964], ["Se", 0.8231, 0.334, 0.1286], ["W", 0.3245, 0.0009, 0.0621], ["Se", 0.9903, 0.6666, 0.9952], ["Se", 0.9907, 0.6685, 0.1278], ["W", 0.158, 0.1662, 0.0615], ["Se", 0.8245, 0.8346, 0.9944], ["Se", 0.8239, 0.8347, 0.1265], ["W", 0.3241, 0.5026, 0.0615], ["Se", 0.9917, 0.1709, 0.996], ["Se", 0.9921, 0.1688, 0.1261], ["W", 0.4895, 0.8334, 0.0607], ["Se", 0.1566, 0.5018, 0.9956], ["Se", 0.1579, 0.5019, 0.1283], ["W", 0.492, 0.3341, 0.0618], ["Se", 0.1594, 0.0005, 0.9952], ["Se", 0.157, 0.0003, 0.128], ["W", 0.6567, 0.6675, 0.0608], ["Se", 0.3247, 0.3343, 0.9964], ["Se", 0.324, 0.3345, 0.1276], ["W", 0.8233, 0.001, 0.0606], ["Se", 0.49, 0.667, 0.9943], ["Se", 0.4912, 0.6683, 0.1275], ["W", 0.6564, 0.1679, 0.0617], ["Se", 0.323, 0.8342, 0.9951], ["Se", 0.3244, 0.8338, 0.128], ["W", 0.8234, 0.5014, 0.0621], ["Se", 0.4906, 0.1671, 0.9955], ["Se", 0.491, 0.1677, 0.1289], ["W", 0.9914, 0.8345, 0.061], ["Se", 0.6576, 0.5004, 0.995], ["Se", 0.6569, 0.5021, 0.1279], ["W", 0.9906, 0.3369, 0.0621], ["Se", 0.6569, 0.0016, 0.9945], ["Se", 0.6553, 0.0001, 0.1262], ["Hf", 0.5576, 0.2728, 0.6826], ["Y", 0.6738, 0.6157, 0.6963], ["N", 0.0503, 0.9957, 0.6453], ["Hf", 0.092, 0.4481, 0.8163], ["O", 0.5153, 0.6927, 0.6887], ["O", 0.0723, 0.6823, 0.3925], ["Hf", 0.4174, 0.5768, 0.8271], ["Hf", 0.5641, 0.393, 0.5719], ["O", 0.9744, 0.8443, 0.2569], ["O", 0.5067, 0.5203, 0.5453], ["Y", 0.5128, 0.681, 0.5978], ["O", 0.6535, 0.9503, 0.6258], ["Hf", 0.0996, 0.898, 0.7042], ["O", 0.3497, 0.1933, 0.5739], ["N", 0.8016, 0.305, 0.4135], ["O", 0.4716, 0.0369, 0.5103], ["Hf", 0.9136, 0.5426, 0.6697], ["O", 0.0395, 0.1323, 0.3594], ["N", 0.7694, 0.9293, 0.7232], ["O", 0.6597, 0.3615, 0.5098], ["N", 0.2235, 0.8381, 0.5409], ["O", 0.2159, 0.8231, 0.6728], ["Y", 0.7704, 0.8473, 0.8092], ["O", 0.723, 0.4393, 0.7122], ["N", 0.9544, 0.8507, 0.3684], ["O", 0.7571, 0.5276, 0.5953], ["O", 0.6331, 0.7872, 0.417], ["N", 0.3055, 0.1775, 0.8257], ["Hf", 0.043, 0.1318, 0.5158], ["O", 0.2245, 0.17, 0.4715], ["O", 0.1609, 0.5103, 0.3701], ["O", 0.944, 0.6393, 0.4934], ["O", 0.2911, 0.5425, 0.6272], ["N", 0.5942, 0.1052, 0.699], ["N", 0.497, 0.1971, 0.4245], ["Y", 0.5336, 0.6004, 0.4643], ["Hf", 0.137, 0.737, 0.468], ["Y", 0.9045, 0.7639, 0.5634], ["O", 0.5979, 0.2453, 0.6104], ["O", 0.4502, 0.4495, 0.8736], ["Y", 0.6613, 0.349, 0.3639], ["O", 0.6077, 0.4863, 0.4129], ["O", 0.3852, 0.86, 0.4071], ["O", 0.9175, 0.3286, 0.7644], ["O", 0.003, 0.6638, 0.6063], ["Y", 0.2197, 0.2817, 0.8818], ["N", 0.8088, 0.0237, 0.2328], ["N", 0.9299, 0.0289, 0.4496], ["Y", 0.8727, 0.4485, 0.5461], ["Hf", 0.0682, 0.371, 0.6316], ["N", 0.9328, 0.7085, 0.7163], ["Y", 0.9531, 0.4456, 0.3329], ["Y", 0.7209, 0.1376, 0.283], ["O", 0.7655, 0.2071, 0.5421], ["O", 0.1279, 0.2568, 0.5806], ["O", 0.0823, 0.494, 0.569], ["O", 0.747, 0.3311, 0.2901], ["O", 0.0679, 0.0354, 0.7592], ["Hf", 0.2799, 0.0328, 0.5193], ["Hf", 0.7261, 0.1613, 0.6214], ["O", 0.7458, 0.7585, 0.6223], ["Hf", 0.1898, 0.4696, 0.4437], ["N", 0.187, 0.3067, 0.688], ["Y", 0.9129, 0.9825, 0.3038], ["Hf", 0.7774, 0.275, 0.8184], ["Hf", 0.587, 0.9108, 0.7024], ["O", 0.7523, 0.0002, 0.3442], ["O", 0.2127, 0.9414, 0.4414], ["Y", 0.8302, 0.6563, 0.4204], ["Hf", 0.3299, 0.5171, 0.7056], ["O", 0.5621, 0.1817, 0.8071], ["O", 0.5145, 0.4215, 0.65], ["Hf", 0.851, 0.9681, 0.6399], ["N", 0.3433, 0.4431, 0.4329], ["O", 0.2409, 0.4918, 0.8709], ["O", 0.5429, 0.0606, 0.3382], ["O", 0.8609, 0.9932, 0.5543], ["Hf", 0.2087, 0.7159, 0.744], ["O", 0.5563, 0.7873, 0.5185], ["Hf", 0.0833, 0.0225, 0.4075], ["Hf", 0.251, 0.7069, 0.3442], ["N", 0.904, 0.1702, 0.6535], ["Hf", 0.2649, 0.2456, 0.755], ["Hf", 0.2156, 0.1828, 0.6321], ["O", 0.6895, 0.0369, 0.4451], ["N", 0.0499, 0.062, 0.8829], ["N", 0.4409, 0.7517, 0.3196], ["O", 0.8459, 0.5715, 0.342], ["O", 0.7612, 0.4457, 0.8289], ["N", 0.1006, 0.5543, 0.6823], ["O", 0.0336, 0.2857, 0.4642], ["O", 0.2785, 0.144, 0.3671], ["Hf", 0.8863, 0.1689, 0.4015], ["O", 0.9394, 0.8, 0.8346], ["Hf", 0.3791, 0.2891, 0.4216], ["O", 0.7715, 0.7411, 0.4917], ["Hf", 0.0185, 0.7519, 0.3187], ["O", 0.229, 0.8791, 0.3273], ["N", 0.7737, 0.0732, 0.8251], ["Y", 0.5411, 0.3754, 0.8208], ["Hf", 0.1269, 0.9884, 0.828], ["Hf", 0.4061, 0.8378, 0.5181], ["O", 0.9153, 0.2439, 0.3241], ["O", 0.705, 0.6337, 0.7836], ["O", 0.569, 0.759, 0.836], ["Hf", 0.1936, 0.6808, 0.6103], ["O", 0.0809, 0.9775, 0.5337], ["O", 0.0537, 0.6055, 0.7983], ["Hf", 0.6517, 0.1955, 0.4737], ["N", 0.4237, 0.4458, 0.7615], ["O", 0.1263, 0.2873, 0.7997], ["O", 0.0996, 0.632, 0.2897], ["O", 0.3962, 0.7898, 0.5941], ["O", 0.4205, 0.8644, 0.7492], ["Hf", 0.3726, 0.0243, 0.3781], ["Y", 0.9445, 0.1548, 0.7428], ["N", 0.3492, 0.152, 0.7056], ["N", 0.2794, 0.5883, 0.7702], ["N", 0.26, 0.6561, 0.4789], ["Hf", 0.4139, 0.041, 0.7583], ["Hf", 0.7485, 0.9077, 0.4841], ["O", 0.8692, 0.3681, 0.6302], ["Hf", 0.5662, 0.8891, 0.3748], ["Hf", 0.8843, 0.6326, 0.7949], ["N", 0.2094, 0.8956, 0.7759], ["N", 0.9339, 0.3477, 0.8706], ["H", 0.9845, 0.8367, 0.2192], ["H", 0.4602, 0.7005, 0.2912], ["H", 0.7416, 0.9372, 0.2135], ["H", 0.8726, 0.082, 0.2031], ["H", 0.82, 0.0941, 0.8616], ["H", 0.6751, 0.0005, 0.8314], ["H", 0.9786, 0.0174, 0.9117], ["H", 0.9365, 0.3658, 0.9102]]}, "structure_after_r2scan": {"lattice_angstrom": [[11.424, 0.0, 0.0], [-5.712, 9.894, 0.0], [0.0, 0.0, 25.109]], "sites_fractional": [["W", 0.1544, 0.6981, 0.0584], ["Se", 0.8208, 0.3664, 0.9921], ["Se", 0.821, 0.3652, 0.1247], ["W", 0.3222, 0.0319, 0.0593], ["Se", 0.9881, 0.6982, 0.9914], ["Se", 0.988, 0.6986, 0.1248], ["W", 0.1537, 0.1959, 0.0589], ["Se", 0.8215, 0.8644, 0.9911], ["Se", 0.8205, 0.8636, 0.123], ["W", 0.3203, 0.5329, 0.0579], ["Se", 0.9898, 0.1999, 0.9914], ["Se", 0.9878, 0.1987, 0.1243], ["W", 0.488, 0.8643, 0.0572], ["Se", 0.1539, 0.5326, 0.9913], ["Se", 0.1545, 0.532, 0.1251], ["W", 0.4896, 0.365, 0.0582], ["Se", 0.1576, 0.0316, 0.9925], ["Se", 0.1544, 0.0305, 0.1258], ["W", 0.6529, 0.6966, 0.0571], ["Se", 0.3207, 0.3641, 0.9933], ["Se", 0.3218, 0.3657, 0.1244], ["W", 0.8216, 0.0324, 0.0574], ["Se", 0.4865, 0.6972, 0.9903], ["Se", 0.4881, 0.6985, 0.1242], ["W", 0.6543, 0.1986, 0.0578], ["Se", 0.3205, 0.8653, 0.9917], ["Se", 0.3224, 0.8641, 0.1248], ["W", 0.8207, 0.5326, 0.0584], ["Se", 0.4873, 0.1977, 0.9914], ["Se", 0.4895, 0.1993, 0.1252], ["W", 0.9896, 0.8655, 0.0579], ["Se", 0.6546, 0.5307, 0.9908], ["Se", 0.6542, 0.5324, 0.1247], ["W", 0.9884, 0.3661, 0.0582], ["Se", 0.6547, 0.0323, 0.9907], ["Se", 0.6537, 0.0317, 0.1233], ["Hf", 0.5614, 0.2559, 0.6845], ["Y", 0.6762, 0.6019, 0.6949], ["N", 0.0477, 0.9753, 0.6441], ["Hf", 0.0926, 0.4348, 0.8156], ["O", 0.5171, 0.6791, 0.6895], ["O", 0.0674, 0.671, 0.3941], ["Hf", 0.4157, 0.5643, 0.8271], ["Hf", 0.5685, 0.3864, 0.5758], ["O", 0.9498, 0.817, 0.258], ["O", 0.5198, 0.5188, 0.5477], ["Y", 0.5188, 0.6757, 0.5991], ["O", 0.6564, 0.9398, 0.6263], ["Hf", 0.0987, 0.8851, 0.7046], ["O", 0.3644, 0.2004, 0.5714], ["N", 0.7954, 0.2975, 0.4146], ["O", 0.4866, 0.0374, 0.5185], ["Hf", 0.9098, 0.53, 0.6703], ["O", 0.0331, 0.1082, 0.3489], ["N", 0.7691, 0.9156, 0.7232], ["O", 0.6723, 0.3663, 0.5129], ["N", 0.2322, 0.8484, 0.538], ["O", 0.2146, 0.8111, 0.674], ["Y", 0.7666, 0.8308, 0.808], ["O", 0.7243, 0.4237, 0.7167], ["N", 0.9462, 0.8363, 0.371], ["O", 0.7618, 0.5119, 0.6069], ["O", 0.6312, 0.7816, 0.418], ["N", 0.3071, 0.1619, 0.8236], ["Hf", 0.0503, 0.1345, 0.5128], ["O", 0.2201, 0.1673, 0.4677], ["O", 0.1686, 0.5131, 0.3725], ["O", 0.956, 0.6398, 0.4965], ["O", 0.2952, 0.5315, 0.6264], ["N", 0.6058, 0.0972, 0.7], ["N", 0.4776, 0.1785, 0.4369], ["Y", 0.5366, 0.5977, 0.4672], ["Hf", 0.1479, 0.7407, 0.4685], ["Y", 0.9363, 0.7814, 0.5639], ["O", 0.603, 0.2353, 0.6119], ["O", 0.4518, 0.4385, 0.8738], ["Y", 0.6544, 0.3327, 0.3641], ["O", 0.5963, 0.4678, 0.4141], ["O", 0.3795, 0.858, 0.407], ["O", 0.92, 0.3172, 0.7638], ["O", 0.0077, 0.6535, 0.6064], ["Y", 0.2225, 0.2703, 0.8783], ["N", 0.789, 0.006, 0.2337], ["N", 0.933, 0.0262, 0.4476], ["Y", 0.8795, 0.4483, 0.5501], ["Hf", 0.0702, 0.3578, 0.6315], ["N", 0.9316, 0.6957, 0.7172], ["Y", 0.9545, 0.443, 0.3364], ["Y", 0.7231, 0.135, 0.287], ["O", 0.776, 0.2073, 0.5436], ["O", 0.1305, 0.2509, 0.5792], ["O", 0.0854, 0.4831, 0.5691], ["O", 0.7521, 0.329, 0.2912], ["O", 0.0678, 0.023, 0.7592], ["Hf", 0.3005, 0.0464, 0.5129], ["Hf", 0.7313, 0.1518, 0.6227], ["O", 0.7505, 0.7479, 0.6215], ["Hf", 0.1925, 0.4726, 0.4472], ["N", 0.1914, 0.2903, 0.6854], ["Y", 0.8835, 0.947, 0.3063], ["Hf", 0.7765, 0.2645, 0.8162], ["Hf", 0.587, 0.9008, 0.7029], ["O", 0.7449, 0.9985, 0.347], ["O", 0.2064, 0.9387, 0.4396], ["Y", 0.8333, 0.6389, 0.4246], ["Hf", 0.33, 0.5053, 0.7048], ["O", 0.5639, 0.1775, 0.8057], ["O", 0.5167, 0.4076, 0.6531], ["Hf", 0.851, 0.9534, 0.6399], ["N", 0.3427, 0.4424, 0.4392], ["O", 0.2383, 0.4772, 0.8716], ["O", 0.5458, 0.0789, 0.3422], ["O", 0.8697, 0.9857, 0.5535], ["Hf", 0.2101, 0.7045, 0.7451], ["O", 0.5626, 0.7855, 0.5208], ["Hf", 0.0829, 0.0199, 0.4029], ["Hf", 0.251, 0.7058, 0.3445], ["N", 0.9086, 0.1575, 0.6537], ["Hf", 0.2667, 0.2322, 0.7525], ["Hf", 0.2118, 0.165, 0.6265], ["O", 0.6908, 0.0325, 0.4483], ["N", 0.0569, 0.0527, 0.8861], ["N", 0.4459, 0.7591, 0.3212], ["O", 0.8404, 0.5597, 0.3446], ["O", 0.765, 0.4362, 0.8318], ["N", 0.1057, 0.5434, 0.6824], ["O", 0.0326, 0.2849, 0.4628], ["O", 0.2913, 0.1538, 0.3648], ["Hf", 0.8817, 0.1653, 0.404], ["O", 0.9365, 0.7885, 0.8351], ["Hf", 0.384, 0.2934, 0.4216], ["O", 0.7819, 0.7382, 0.492], ["Hf", 0.0113, 0.7405, 0.3206], ["O", 0.2209, 0.8747, 0.3295], ["N", 0.7721, 0.0616, 0.8246], ["Y", 0.5482, 0.373, 0.819], ["Hf", 0.1263, 0.9756, 0.8274], ["Hf", 0.4112, 0.8376, 0.5246], ["O", 0.9175, 0.2423, 0.3289], ["O", 0.7024, 0.6163, 0.7839], ["O", 0.5671, 0.7467, 0.8354], ["Hf", 0.1949, 0.6655, 0.6131], ["O", 0.1066, 0.9992, 0.5398], ["O", 0.0544, 0.5933, 0.799], ["Hf", 0.6547, 0.1936, 0.479], ["N", 0.4215, 0.4337, 0.7618], ["O", 0.128, 0.2746, 0.7982], ["O", 0.0989, 0.6271, 0.2907], ["O", 0.3978, 0.7828, 0.599], ["O", 0.4198, 0.8573, 0.7491], ["Hf", 0.3683, 0.024, 0.3787], ["Y", 0.9435, 0.1406, 0.7426], ["N", 0.3497, 0.1329, 0.7054], ["N", 0.28, 0.5759, 0.7706], ["N", 0.2691, 0.659, 0.4819], ["Hf", 0.407, 0.0299, 0.7619], ["Hf", 0.7551, 0.9012, 0.4856], ["O", 0.8763, 0.357, 0.6329], ["Hf", 0.564, 0.8871, 0.3809], ["Hf", 0.8854, 0.6207, 0.7963], ["N", 0.2059, 0.8798, 0.7781], ["N", 0.9319, 0.333, 0.8697], ["H", 0.949, 0.7988, 0.2206], ["H", 0.4639, 0.7014, 0.2954], ["H", 0.7093, 0.9226, 0.2173], ["H", 0.8542, 0.0505, 0.2028], ["H", 0.8202, 0.0833, 0.8606], ["H", 0.6737, 0.9886, 0.8314], ["H", 0.9738, 0.0041, 0.9096], ["H", 0.9365, 0.3656, 0.9075]]}, "definitions": "The barrier for holes is the channel's valence edge less the insulator's, and that for electrons is the insulator's conduction edge less the channel's. By our own rule, the glass's valence edge passes over one filled level for every 20 anions, which in oxides usually puts it 0.2 to 0.7 eV under the highest, and with nitrogen can put it further. Its conduction edge passes over up to as many empty levels that are spread over fewer than ten atoms.", "run_times": ["r²SCAN and HSE06 on the channel in our DFT code, 2 runs (3 to 12 atoms): 24 to 45 s each on 16 vCPUs (AMD EPYC, Intel Xeon).", "melt, quench and vibrations of the glass with PET-MAD, 6 runs (104 atoms): 1,529 to 2,790 s each on 4 vCPUs (AMD EPYC).", "r²SCAN relaxation of the glass in our DFT code, 6 runs (104 atoms): 143 to 904 s each on 16 vCPUs (AMD EPYC, Intel Xeon).", "levels of the glass in our DFT code, once with HSE06 and twice with dielectric-dependent PBE0, 6 runs (104 atoms): 432 to 828 s each on 16 vCPUs (AMD EPYC, Intel Xeon).", "melt and quench of the film with PET-MAD, 16 runs (134 atoms): 1,832 to 3,941 s each on 4 vCPUs (AMD EPYC).", "relaxation of the sheet on the film with PET-MAD and D3, 16 runs (170 atoms): 437 to 946 s each on 4 vCPUs (AMD EPYC).", "r²SCAN+rVV10 relaxation of the stack in our DFT code, 16 runs (170 atoms): 100 to 447 s each on 16 vCPUs (AMD EPYC, Intel Xeon)."]}